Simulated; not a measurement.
{"formula": "Sc3Pd2Ga4", "space_group": "C2/m", "property": "relaxed structure and formation energy", "method": {"name": "r²SCAN", "program": "dft", "known_error": "On alloys and other crystals with few anions or none in our tests, it missed measured formation enthalpies by 0.05 eV per atom and volumes by 1.5% on average. Its competing phases and elements may have used any of our builds. Put on one zero, their energies agreed within 0.13 meV per atom in nine of ten, but about one magnetic run in fifty ended in another state."}, "notes": ["A learned potential took the relaxation's first steps, and DFT finished it. No distortion of lower symmetry was looked for, except any that an order of spins or orbitals brings, so the crystal may be unstable against one.", "The hull is built from a list of measured and predicted phases of these elements, in the same method. Most of those were relaxed by a learned potential and then loosely by DFT, which in a few left the potential's cell as it was.", "In our tests the cohesive energies of 22 transition metals missed by 0.4 eV per atom on average, and a compound carries its elements' errors in proportion.", "The states at the Fermi level are averaged over about 0.1 eV.", "A label such as Sc1 counts that element's sites, in the structure's order.", "The formation energy is relative to hcp Sc (ferromagnetic in r²SCAN, unlike the real metal; the moments lower that metal by about 40 meV per Sc atom), fcc Pd (ferromagnetic in r²SCAN, unlike the real metal; the moments lower that metal by about 10 meV per Pd atom) and α-Ga.", "Our list of phases has no other structure of this formula, so none was compared."], "values": {"formation_energy_eV_per_atom": -0.812, "energy_above_hull_meV_per_atom": 29, "cohesive_energy_eV_per_atom": 4.33, "band_gap_eV": 0.0, "states_at_fermi_level_per_eV_per_atom": 0.32, "unenhanced_sommerfeld_coefficient_mJ_per_K2_per_mol_of_atoms": 0.76, "density_g_per_cm3": 6.67, "volume_Å3_per_atom": 17.32, "magnetic_order": "none", "dimensions_of_bonding": 3, "is_polar": false, "nearest_neighbours_Å": {"Pd–Ga": 2.53, "Sc–Ga": 2.8}, "neighbours": {"Sc1": "8 Ga (4 at 2.82, 2 at 3.12 and 2 at 3.15 Å), 4 Pd at 2.97 Å and 2 Sc at 3.16 Å", "Sc2": "8 Ga at 2.80 to 3.12 Å, 4 Pd (1 at 2.89, 2 at 3.00 and 1 at 3.07 Å) and 2 Sc at 3.11 and 3.16 Å", "Pd": "5 Ga (3 at 2.53 to 2.54 and 2 at 2.85 to 2.86 Å) and 6 Sc at 2.89 to 3.07 Å", "Ga1": "3 Pd (2 at 2.54 and 1 at 2.86 Å), 1 Ga at 2.62 Å and 6 Sc at 2.87 to 3.15 Å", "Ga2": "2 Pd at 2.53 and 2.85 Å, 2 Ga at 2.59 Å and 6 Sc (1 at 2.80, 2 at 2.82 and 3 at 3.12 Å)"}, "lowest_mixture_of_other_formulas": [{"formula": "Sc3PdGa5", "space_group": "P-62m", "share_of_atoms": 0.5, "formation_energy_eV_per_atom": -0.79, "structure_is_by_analogy": true}, {"formula": "ScPdGa", "space_group": "Pnma", "share_of_atoms": 0.5, "formation_energy_eV_per_atom": -0.892, "structure_is_from": "the Materials Project"}], "energy_above_that_mixture_meV_per_atom": 29}, "structure": {"cell": {"a": 9.769, "b": 4.362, "c": 8.262, "beta": 117.65}, "sites": [["Sc", "2a", 0, 0, 0], ["Sc", "4i", 0.3386, 0, 0.3282], ["Pd", "4i", 0.3888, 0, 0.7239], ["Ga", "4i", 0.0871, 0, 0.4184], ["Ga", "4i", 0.3081, 0, 0.9738]], "relaxed_in": "r²SCAN", "before_relaxation": {"source": "a calculated one from the Alexandria database", "space_group": "C2/m", "cell": {"a": 9.834, "b": 4.409, "c": 8.307, "beta": 118.02}, "sites": [["Sc", "2a", 0, 0, 0], ["Sc", "4i", 0.3383, 0, 0.3285], ["Pd", "4i", 0.389, 0, 0.7233], ["Ga", "4i", 0.0838, 0, 0.4149], ["Ga", "4i", 0.3054, 0, 0.9704]]}}, "notes_on_the_results": {"notes": ["The relaxed crystal is itself among the listed phases, one from Alexandria.", "No lower state came from starting with parallel spins."]}, "run_times": {"relaxation_and_ground_state": ["The learned potential PET-MAD, first guess at the structure, which DFT may not use (9 atoms): 12 s on 4 vCPUs (AMD EPYC).", "r²SCAN single point, 2 runs (9 atoms): 14 s (72 k-points, spin-polarised) and 14 s (240 k-points, light settings) on 4 vCPUs (AMD EPYC).", "r²SCAN single point, 3 runs (9 atoms): from 8 s (240 k-points, spin-polarised, light settings) to 12 s (576 k-points) on 16 vCPUs (AMD EPYC), summing to 31 s.", "r²SCAN relaxation (9 atoms, 240 k-points, 6 steps): 11 s on 16 vCPUs (AMD EPYC).", "r²SCAN single point with band energies (9 atoms, 288 k-points, bands at 414 k-points): 13 s on 16 vCPUs (AMD EPYC).", "Together these used 17 vCPU-minutes."]}}